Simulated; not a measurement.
{"formula": "In3AlCl6", "space_group": "Cmc2_1", "property": "orbital make-up of the electronic states", "method": {"name": "r²SCAN+rVV10, with Löwdin's projections of the states", "program": "our DFT code", "known_error": "In our tests on 61 crystals, our DFT code and VASP agreed within 0.05 eV on a centre and 1 point on a share nine times in ten, but another choice of orbitals often changes a share by 10 to 60% of itself, and typically moves a centre by 0.1 eV, or by 0.3 for an early metal's d and 0.7 for a metal's p."}, "notes": ["Our DFT code projects the states on free atoms' orbitals, made orthogonal by Löwdin's method, and our own script averages over energy, so counts and shares are approximate.", "A shell's centre is the mean energy of the middle 80% of its filled states, over all its element's atoms, and its marks are the means around their 10% and 90% points. Its count includes its share of the bonds, so a formally empty shell has one too.", "Energies are from the valence-band top, and states are counted down to −17 eV. A shell may have gaps between its marks, so its centre is a mean and needn't be a level. Weight in a distant band can pull a mark far out, and the centre too.", "The shares of the highest filled and the lowest empty state are means over any states that are degenerate with them. Those within 0.3 eV can differ, since a flatter band nearby can outweigh that state.", "The rest of the states lies in shells that aren't named, such as most elements' outer s, or in no orbital, as between the atoms.", "These states are calculated without spin–orbit coupling, which would split In 5p.", "The remaining notes are on the crystal's structure and ground state.", "The gap of a halide in r²SCAN+rVV10 is typically 25 to 35% too narrow, by our tests."], "caution": "The crystal's structure or ground state is in some doubt; see the notes after the results.", "structure": {"cell": {"a": 10.649, "b": 15.989, "c": 7.307}, "sites": [["In", "4a", 0, 0.095, 0], ["In", "8b", 0.1733, 0.4075, 0.0433], ["Al", "4a", 0, 0.2868, 0.5818], ["Cl", "4a", 0, 0.2384, 0.3109], ["Cl", "4a", 0, 0.4218, 0.57], ["Cl", "8b", 0.1656, 0.2467, 0.7252], ["Cl", "8b", 0.1784, 0.0137, 0.2739]], "relaxed_in": "r²SCAN+rVV10", "starting_structure": "a calculated one from the Alexandria database"}, "values": {"filled_shells": {"In 5s": {"electrons_per_atom": 1.9, "centre_eV": -2.19, "lower_mark_eV": -5.0, "upper_mark_eV": -0.2}, "In 5p": {"electrons_per_atom": 0.8, "centre_eV": null, "lower_mark_eV": null, "upper_mark_eV": -1.0}, "Al 3p": {"electrons_per_atom": 1.5, "centre_eV": null, "lower_mark_eV": null, "upper_mark_eV": -3.8}, "Cl 3p": {"electrons_per_atom": 5.4, "centre_eV": -3.26, "lower_mark_eV": -5.0, "upper_mark_eV": -1.9}}, "shares_within_0.3_eV_of_the_valence_band_top_percent": {"In 5s": 58, "Cl 3p": 36, "In 5p": 4, "the rest": 1}, "shares_within_0.3_eV_of_the_conduction_band_bottom_percent": {"In 5p": 77, "In 5s": 6, "Cl 3p": 5, "Al 3p": 2, "the rest": 10}, "shares_of_the_highest_filled_state_percent": {"In 5s": 63, "Cl 3p": 34, "In 5p": 3, "the rest": 1}, "shares_of_the_lowest_empty_state_percent": {"In 5p": 77, "In 5s": 9, "Cl 3p": 2, "Al 3p": 1, "the rest": 10}}, "ground_state": {"method": "r²SCAN+rVV10", "program": "our DFT code", "energy_above_hull_meV_per_atom": 42, "magnetic_order": "none"}, "notes_on_the_results": {"notes": ["Part of In 5p lies far down, among the s bands, which pull its lower mark down to −15.3 eV, and can pull its centre too, which comes out at −4.78 eV, so neither is given as a value.", "Part of Al 3p lies far down, among the s bands, which pull its lower mark down to −15.7 eV, and can pull its centre too, which comes out at −8.99 eV, so neither is given as a value.", "The remaining notes are on the crystal's structure and ground state.", "The crystal's relaxation moved far from the starting structure."]}, "run_times": {"this_property": ["Our DFT code, r²SCAN+rVV10 single point with density of states (20 atoms, 36 k-points, 392-point k-mesh for the density of states): 63 s on 16 vCPUs (AMD EPYC)."]}}